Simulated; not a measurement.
{"formula": "NaFeNbSe3", "space_group": "P2_1/m", "property": "band gap and magnetic moments under pressure", "method": {"name": "r²SCAN, from cells of slightly less and more volume with the shape and atoms relaxed, at 0 K", "program": "dft", "known_error": "In our tests of r²SCAN on nine mostly stiff crystals without moments, the gap's dE/d ln V was on average 1.0 eV from the measured one and its dE/dP 7 meV per GPa, though a soft crystal's error per GPa can be many times that, and those tests say nothing of a magnet's slopes."}, "notes": ["The remaining notes are on the crystal's structure and ground state.", "r²SCAN's large moments can open a gap in a chalcogenide or pnictide of Fe, Co or Ni that is really a metal, as FeSe is, though a real gap may also be over twice as wide.", "r²SCAN can choose the wrong magnetic order, or give one to a crystal that really has none.", "r²SCAN puts the magnetic metals Cr, Fe and Co too low in energy beside many of their compounds, so this crystal's energy above the hull may be too high."], "caution": "The crystal's structure or ground state is in some doubt; see the notes after the results.", "values": {"gap_slope_with_pressure_meV_per_GPa": -46.4, "gap_slope_with_log_volume_eV": 1.79, "least_direct_gap_slope_with_log_volume_eV": 1.71, "log_moment_slope_with_log_volume": 0.55, "hydrostatic_bulk_modulus_GPa": 38.5}, "structure": {"cell": {"a": 7.805, "b": 3.641, "c": 9.536, "beta": 111.35}, "sites": [["Na", "2e", 0.2362, 0.25, 0.2201], ["Fe", "2e", 0.4177, 0.25, 0.8985], ["Nb", "2e", 0.7938, 0.25, 0.3178], ["Se", "2e", 0.427, 0.25, 0.6497], ["Se", "2e", 0.7602, 0.25, 0.0369], ["Se", "2e", 0.938, 0.25, 0.6275]], "relaxed_in": "r²SCAN", "starting_structure": "a calculated one from the Open Quantum Materials Database"}, "ground_state": {"method": "r²SCAN", "program": "dft", "energy_above_hull_meV_per_atom": 21, "band_gap_eV": 0.38, "magnetic_order": "antiferromagnetic", "kind_of_order_is_decided_in_this_method": false}, "notes_on_the_results": {"notes": ["With 1% less and more volume (steps of 0.01 in ln V), and the shape and atoms relaxed, in the same magnetic order, the pressure changes by +0.40 and −0.37 GPa, which is a bulk modulus of 38.5 GPa. Each 1% of volume changes a by 0.68%, b by 0.21% and c by 0.23%, and the angles too.", "The r²SCAN gap changes by −18 meV when squeezed and by +18 meV when stretched, so dE/d ln V is 1.79 eV and dE/dP is −46.4 meV per GPa.", "The least direct gap changes by −17 meV when squeezed and by +17 meV when stretched, so its dE/d ln V is 1.71 eV and its dE/dP is −44.4 meV per GPa.", "The integral of the spin density's size, which is 0.69 μB per atom, changes by −0.55% when squeezed and by +0.55% when stretched, so d ln m/d ln V is 0.55.", "The remaining notes are on the crystal's structure and ground state.", "The magnetic order is undecided, since the lowest states are too close to rank with confidence.", "The gap depends on the order: in r²SCAN and on the same k-points, another state, with a net moment of 2.0 μB per formula unit, has no gap."]}, "run_times": {"this_property": ["r²SCAN relaxation in a fixed cell, 7 runs (24 atoms, 84 k-points, spin-polarised): from 37 s (1 step) to 3.4 min (4 steps) on 16 vCPUs (Intel Xeon), summing to 13 min.", "r²SCAN single point with band energies, 3 runs (24 atoms, 84 k-points, bands at 45 k-points, spin-polarised): 46 to 95 s each on 16 vCPUs (Intel Xeon), summing to 3.5 min.", "Together these used 4.4 vCPU-hours."]}}